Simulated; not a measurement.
{"formula": "Rh2In2Ga", "space_group": "P4/mbm", "property": "electric field gradients and quadrupole couplings", "method": {"name": "r²SCAN", "program": "dft", "known_error": "In our tests on 74 crystals, 83 quadrupole couplings of various elements lay typically 10% from the measured ones, and within 25% four times in five, though small ones can be far off."}, "notes": ["The gradients are for atoms at rest. Vzz is the tensor's principal value of largest size. A coupling is the size of eQVzz/h, for the isotope's tabulated quadrupole moment Q (Stone, IAEA, INDC(NDS)-0833, 2021).", "Spin–orbit coupling is left out, which can move the gradients at and beside In. In our tests it moved some heavy elements' by next to nothing, and Bi's in Bi₂Se₃ by over half."], "caution": "Some of these results are doubtful; see the notes after them.", "values": {"sites": {"Rh": {"Vzz_1e21_V_per_m2": 3.98, "asymmetry": 0.07}, "In": {"Vzz_1e21_V_per_m2": 12.9, "asymmetry": 0.94, "isotope": "115In", "quadrupole_coupling_size_MHz": 240, "highest_NQR_line_MHz": 37.0}, "Ga": {"Vzz_1e21_V_per_m2": 15.1, "asymmetry": 0.0, "Vzz_axis": "along c", "isotope": "69Ga", "quadrupole_coupling_size_MHz": 62.4, "highest_NQR_line_MHz": 31.2}}}, "structure": {"cell": {"a": 6.511, "c": 4.111}, "sites": [["Rh", "4g", 0.1538, 0.6538, 0], ["In", "4h", 0.3427, 0.8427, 0.5], ["Ga", "2a", 0, 0, 0]], "relaxed_in": "r²SCAN", "starting_structure": "a calculated one from the Alexandria database"}, "ground_state": {"method": "r²SCAN", "program": "dft", "energy_above_hull_meV_per_atom": 68, "magnetic_order": "none"}, "notes_on_the_results": {"notes": ["By Löwdin's projections, Ga's p orbital along the axis of Vzz holds 0.52 electrons, and the two across it 0.74 each on average. These counts move charge from anions to cations, so they compare only between sites with like neighbours, and to about 0.03 electron. In our tests such counts followed large changes of a gradient, but not always those of about 10%.", "At Rh and In, a coarser mesh of k-points may change the gradient by up to a quarter, or by 0.04 × 10²¹ V/m² where it is small.", "Where the asymmetry is near 1, Vzz's sign and axis say little."]}, "run_times": {"this_property": ["r²SCAN single point with electric field gradients (10 atoms, 2,268 k-points): 21 s on 16 vCPUs (Intel Xeon).", "r²SCAN single point with electric field gradients (10 atoms, 1,078 k-points): 41 s on 4 vCPUs (Intel Xeon).", "r²SCAN single point (10 atoms, 504 k-points): 31 s on 4 vCPUs (Intel Xeon).", "Together these used 10 vCPU-minutes."]}}